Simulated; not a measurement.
{"formula": "Th2RuB10", "space_group": "Pbam", "property": "relaxed structure and formation energy", "method": {"name": "r²SCAN", "program": "our DFT code", "known_error": "On alloys and other crystals with few anions or none in our tests, it missed measured formation enthalpies by 0.05 eV per atom and volumes by 1.5% on average. Its competing phases and elements may have used any of our builds. Put on one zero, their energies agreed within 0.13 meV per atom in nine of ten, but about one magnetic run in fifty ended in another state."}, "notes": ["A learned potential took the relaxation's first steps, and DFT finished it. No distortion of lower symmetry was looked for, except any that an order of spins or orbitals brings, so the crystal may be unstable against one.", "The values with spin–orbit coupling rest on a further run, with no atom moved. All the others leave it out. In our tests on ThN and ThTe, the coupling raised the formation energy by 0.01 eV per atom in our DFT code, but by 0.06 and 0.03 in VASP.", "The hull is built from a list of measured and predicted phases of these elements, in the same method. Most of those were relaxed by a learned potential and then loosely by DFT, which in a few left the potential's cell as it was.", "In our tests the cohesive energies of 22 transition metals missed by 0.4 eV per atom on average, and a compound carries its elements' errors in proportion.", "In our tests the cohesive energies of Th to Cm missed by up to 1 eV per atom.", "The states at the Fermi level are averaged over about 0.1 eV.", "A label such as B1 counts that element's sites, in the structure's order.", "The formation energy is relative to fcc Th, hcp Ru and α-rhombohedral B.", "Our list of phases has no other structure of this formula, so none was compared.", "Thorium has no stable isotope, so this crystal is radioactive."], "values": {"formation_energy_eV_per_atom": -0.643, "energy_above_hull_meV_per_atom": 0, "cohesive_energy_eV_per_atom": 6.8, "band_gap_eV": 0.0, "states_at_fermi_level_per_eV_per_atom": 0.19, "unenhanced_sommerfeld_coefficient_mJ_per_K2_per_mol_of_atoms": 0.46, "density_g_per_cm3": 8.12, "volume_Å3_per_atom": 10.6, "magnetic_order": "none", "formation_energy_with_spin_orbit_eV_per_atom": -0.638, "band_gap_with_spin_orbit_eV": 0.0, "states_at_fermi_level_with_spin_orbit_per_eV_per_atom": 0.19, "dimensions_of_bonding": 3, "is_polar": false, "nearest_neighbours_Å": {"B–B": 1.67, "Ru–B": 2.23, "Th–B": 2.95}, "neighbours": {"Th": "20 B at 2.95 to 3.05 Å and 2 Ru at 3.05 Å", "Ru": "8 B (2 at 2.23 and 6 at 2.24 Å) and 4 Th at 3.05 Å", "B1": "4 B (1 at 1.67, 1 at 1.77 and 2 at 1.78 Å), 1 Ru at 2.23 Å and 4 Th (2 at 2.96 and 2 at 3.05 Å)", "B2": "4 B (1 at 1.68, 1 at 1.77 and 2 at 1.79 Å), 1 Ru at 2.24 Å and 4 Th (2 at 2.95 and 2 at 3.02 Å)", "B3": "5 B (1 at 1.67, 2 at 1.76 and 2 at 1.77 Å) and 4 Th (2 at 3.00 and 2 at 3.01 Å)", "B4": "4 B at 1.67 to 1.79 Å, 1 Ru at 2.24 Å and 4 Th at 2.97 to 3.01 Å"}, "shortest_distances_of_other_pairs_Å": {"Th–Th": 3.9}, "lowest_mixture_of_other_formulas": [{"formula": "ThB6", "space_group": "Pm-3m", "share_of_atoms": 0.538, "formation_energy_eV_per_atom": -0.528, "structure_is_from": "the Materials Project"}, {"formula": "ThRuB4", "space_group": "I4/mmm", "share_of_atoms": 0.462, "formation_energy_eV_per_atom": -0.663, "structure_is_by_analogy": true}], "energy_above_that_mixture_meV_per_atom": -53}, "structure": {"cell": {"a": 5.731, "b": 11.453, "c": 4.197}, "sites": [["Th", "4g", 0.2172, 0.3688, 0], ["Ru", "2b", 0, 0, 0.5], ["B", "4h", 0.0589, 0.1927, 0.5], ["B", "4h", 0.1189, 0.5426, 0.5], ["B", "4h", 0.1319, 0.6968, 0.5], ["B", "8i", 0.2206, 0.1186, 0.1994]], "relaxed_in": "r²SCAN", "before_relaxation": {"source": "a guess, made by putting other elements into another crystal's structure, and relaxing or resizing it with learned potentials", "space_group": "Pbam", "cell": {"a": 5.676, "b": 11.347, "c": 4.169}, "sites": [["Th", "4g", 0.2138, 0.3681, 0], ["Ru", "2b", 0, 0, 0.5], ["B", "4h", 0.0574, 0.1932, 0.5], ["B", "4h", 0.1191, 0.543, 0.5], ["B", "4h", 0.135, 0.6964, 0.5], ["B", "8i", 0.2189, 0.1187, 0.1998]]}}, "notes_on_the_results": {"notes": ["The relaxed crystal is itself among the listed phases, one built by analogy with a form of Th₂FeB₁₀.", "No lower state came from starting with parallel or opposed spins."]}, "run_times": {"relaxation_and_ground_state": ["The learned potential PET-MAD, first guess at the structure, which DFT may not use (26 atoms): 11 s on 4 vCPUs (Intel Xeon).", "Our DFT code, r²SCAN single point, 3 runs (26 atoms): from 27 s (126 k-points, light settings) to 37 s (32 k-points, spin-polarised) on 4 vCPUs (Intel Xeon), summing to 95 s.", "Our DFT code, r²SCAN single point, 9 runs: from 11 s (26 atoms, 144 k-points, light settings) to 64 s (52 atoms, 72 k-points, spin-polarised, light settings) on 16 vCPUs (Intel Xeon), summing to 4.0 min.", "Our DFT code, r²SCAN relaxation (26 atoms, 140 k-points, 6 steps): 16 s on 16 vCPUs (Intel Xeon).", "Our DFT code, r²SCAN single point with band energies (26 atoms, 180 k-points, bands at 156 k-points): 21 s on 16 vCPUs (Intel Xeon).", "Our DFT code, r²SCAN single point with density of states (26 atoms, 64 k-points, 512-point k-mesh for the density of states): 20 s on 16 vCPUs (Intel Xeon).", "Our DFT code, r²SCAN+SOC single point with density of states (26 atoms, 64 k-points, 512-point k-mesh for the density of states): 76 s on 16 vCPUs (Intel Xeon).", "Together these used 1.8 vCPU-hours."]}}